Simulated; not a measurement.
{"property": "core-level binding energies and their shifts (XPS)", "surface": "hydroxylated monoclinic HfO₂(-111), with 2.3 terminal OH and 2.3 bridging OH per nm²", "species": "What this step leaves on the surface.", "step": "First ligand exchange, on hydroxylated monoclinic HfO₂(-111), with 2.3 terminal OH and 2.3 bridging OH per nm²: HfCl₄ binds at O–H and loses Cl as HCl", "equation": "O–H* + HfCl₄ → O–HfCl₃* + HCl", "notation": "A star marks what is bound to the surface.", "molecules": ["HfCl₄, hafnium tetrachloride", "HCl, hydrogen chloride"], "structure_from": "r²SCAN+rVV10 in our DFT code relaxed it, after a search with a learned potential. In that functional the step's energy is -1.85 eV, where a negative one is downhill. That doesn't show that the step occurs, and the product may have lower forms.", "series": ["Core levels after a step on several surfaces: HfCl₄ binds at X–H and loses Cl as HCl, changing the surface", "Core levels after a step on hydroxylated monoclinic HfO₂(-111), with 2.3 terminal OH and 2.3 bridging OH per nm²: MCl₄ binds at O–H and loses Cl as HCl, changing the central atom M", "Core levels after a step on hydroxylated monoclinic HfO₂(-111), with 2.3 terminal OH and 2.3 bridging OH per nm²: HfL₄ binds at O–H and loses L as HL, changing the ligand L", "Core levels after a step on hydroxylated monoclinic HfO₂(-111), with 2.3 terminal OH and 2.3 bridging OH per nm²: a precursor of Hf binds at O–H and loses Cl as HCl, changing the rest of the precursor", "Core levels after a step on hydroxylated monoclinic HfO₂(-111), with 2.3 terminal OH and 2.3 bridging OH per nm²: HfCl₄ loses one Cl after another, the first as it arrives from the gas, changing the number of ligands already lost"], "slab": "The slab was cut from the bulk crystal, with 3 trilayers, of which the lowest is held. Water was split on it, at places that were sought with the learned potential PET-MAD and ranked in r²SCAN+rVV10. Its back has the same ending, which is held too. Here its cell has 78 O, 37 Hf, 11 H and 3 Cl in all, on 1.31 nm², which makes 0.76 of the added species per nm². A terminal OH can lean over to bridge two Hf at almost no change of energy, so an adsorbate can move it. On the like face of ZrO₂ every OH is bridging.", "definition": "A binding energy is the energy that takes one electron out of that atom's core shell, with the other electrons relaxed and the nuclei held, as in the main line of an X-ray photoelectron spectrum (XPS). It counts from the clean face's vacuum level, with the substrate's own lines held where they are on the clean face, as spectra are aligned in practice. A measured spectrum counts from the sample's Fermi level, and so lies several eV lower, so it's the distances between the lines here, the substrate's included, that compare with one. A shift is this line less the other, so that a positive one is a higher binding energy. Its initial-state part is the change in the depth of the shell's Kohn–Sham level without a hole, and its final-state part is the rest, which is negative where the hole is better screened. Satellites, multiplets and vibrations are left out.", "method": "Plane-wave PAW DFT in VASP 6.6.1, in r²SCAN, HSE06 and PBEsol, all on that one structure, with a cutoff of 450 eV, real-space projectors, Gaussian smearing of 0.05 eV, the Γ point, and the Coulomb kernel cut off across the vacuum. The PAW files are O, Hf_sv_GW, H and Cl_GW. Each energy is the difference of two self-consistent total energies, with and without the hole (ΔSCF). The hole is spherical and has no spin, and the rest of the core is frozen. The runs have no spin. The electron leaves the slab. Our own classical correction turns the thin slab, with a hole in every cell, into a thick solid with one hole. It treats the hole as a charge in a layered dielectric (after Komsa and Pasquarello, Phys. Rev. Lett. 110, 095505, 2013), whose permittivity is the slab's own answer to a field in r²SCAN. With a hole the bands' fillings are held, with few or no empty bands, so VASP's warnings of too few bands and of their order are expected. The energy is minimised until a step gains under 3 meV, or for at most 16 steps (twice, if those still gain over 30), in PBEsol from the ground state's orbitals, and then in each other functional from the last one's. That aims at the state which grows out of the ground state, though where the hole pulls an empty level down, electrons can drift into it. Charges are Bader's, from critic2, and count the hole's own. They're only a rough guide to a shift, since a hole makes its atom's basin swell, and the border between two atoms of one element moves easily. So a species' gain of Bader electrons overstates what the hole draws from the slab, most of all where its atom is bonded to the surface. A bond here is a distance within about 0.4 Å of the sum of two covalent radii.", "scale": "The calculation gives only differences, so each functional is made to match one measured line of each element, which no shift depends on: Hf 4f7/2 at 14.2 eV from the Fermi level in hafnium (as given by the X-Ray Data Booklet), with HSE06 made to match r²SCAN on HfCl4 gas instead; Cl 2p3/2 at 207.39 eV in HCl gas (as given by Beach, 1985); O 1s at 539.9 eV in H2O gas (as given by Ozaki et al., 2016). ", "known_errors": "Our lab check was on OH, water and small molecules on oxides, half of them on TiO₂. r²SCAN missed 14 measured shifts between two lines of one element in one sample by 0.30 eV on average, or 11% of their mean size (HSE06 by 0.31 eV and PBEsol by 0.29 eV), and by 1.1 at most, and had the right sign in 14 of the 14 of 0.2 eV or more. It missed 4 distances between lines of unlike elements by 0.34 eV on average, or 0.16% (HSE06 by 0.26 eV and PBEsol by 0.53 eV), and by 0.5 at most. That met our own marks. It had no case like this one, with such a species on this sort of substrate, so these values' errors may be larger. A transition metal's own line in a compound is less sure: r²SCAN missed 6 measured shifts of Ti, Cr, Fe and Co between gases by 0.45 eV on average, or 18% (HSE06 by 0.30 eV). The scale of Hf is set in a metallic crystal, and carries over to other materials less well. On such scales r²SCAN's binding energies of gases were off from measurements by -0.1 to +0.1 eV for Sn, -1.2 to -0.3 eV for Ti, -1.1 to -0.3 eV for Cr, +0.3 to +0.4 eV for Fe and +0.2 to +0.9 eV for Co (at most 0.3%), and no other element was tested. A distance between such a line and another element's has that error too, and shifts between like compounds should be surer. On the molecules by which we chose the PAW files, r²SCAN's shifts differed on average from those of all-electron PySCF, whose whole core relaxes, by 0.04 eV for Hf (2%; 3 molecules; 0.25 eV in the final-state part alone), 0.09 eV for Cl (3%; 7 molecules; 0.03 eV in the final-state part alone) and 0.03 eV for O (2%; 8 molecules; 0.05 eV in the final-state part alone). In tests on a few insulators and semiconductors, a line moved by 0.03 eV on average and 0.16 at most with the holes twice as far apart, at the same coverage (21 holes, in PBEsol); by 0.03 eV on average and 0.10 at most with a thicker slab (9 holes, in PBEsol); by 0.01 eV on average and 0.08 at most with a finer k-mesh (15 holes, in PBEsol); by 0.03 eV on average and 0.13 at most with a cutoff of 600 eV and exact projectors (9 holes, in r²SCAN). Between our thin slabs of one compound, the distance of the substrate's own lines from each other varies by up to about 0.4 eV (0.7 in SrTiO₃). No shift of a surface species from a free molecule was checked against measurements, and such a one also has the error of the face's vacuum level. The lines are for this coverage, and include the field of the species in the other cells. In three PBEsol tests outside metals, a quarter of the coverage moved a line by 0.14 to 0.37 eV, or 14 to 27% of the species' change to the vacuum level. A line also depends on its structure: bonds 0.02 Å shorter moved one molecule's Hf 4f by 0.22 eV.", "doubts_on_the_structure": ["Each line's atom is described by its bonds in the structure that was used."], "substrate": {"about": "Its own lines are of a hole on one atom near the clean slab's middle, which is only 5 Å under its outermost atoms, moved by their initial-state shifts to the mean of that element's atoms there.", "binding_energy_eV": {"Hf 4f7/2": {"r²SCAN": 21.33, "HSE06": 21.31, "PBEsol": 20.97}, "O 1s": {"r²SCAN": 535.2, "HSE06": 535.2, "PBEsol": 535.35}}, "standard_deviation_of_those_atoms'_levels_in_r²SCAN_eV": {"Hf": 0.05, "O": 0.21}, "electronic_permittivity_in_the_slab's_middle_in_r²SCAN": 4.4, "change_of_the_vacuum_level_from_the_clean_face's_in_r²SCAN_eV": 0.71}, "lines": [{"line": "Hf 4f7/2", "atom": "Hf1", "which_is": "Hf in Cl3Hf, bonded to 3 Cl, and to 3 O of the surface", "atoms_like_it_with_itself": 1, "bond_lengths_ang": {"Cl": [2.35, 2.5, 2.58], "surface O": [2.0, 2.05, 2.22]}, "height_over_the_clean_face's_outermost_heavy_atom_ang": 0.6, "binding_energy_eV": {"r²SCAN": 21.97, "HSE06": 21.99, "PBEsol": 21.55}, "shifts": [{"from": "the substrate's own line", "eV": {"r²SCAN": 0.65, "HSE06": 0.68, "PBEsol": 0.58}, "initial-state_part_in_r²SCAN_eV": 0.53, "final-state_part_in_r²SCAN_eV": 0.12}, {"from": "free HfCl4's Hf bonded to 4 Cl", "eV": {"r²SCAN": -2.29, "HSE06": -2.28, "PBEsol": -2.34}, "initial-state_part_in_r²SCAN_eV": -1.12, "final-state_part_in_r²SCAN_eV": -1.17}], "in_r²SCAN": {"bader_charge_without_and_with_the_hole_e": [2.51, 2.57], "species'_gain_of_bader_electrons_with_the_hole": 0.48, "correction_for_the_hole's_images_already_included_eV": 2.61}}, {"line": "Cl 2p3/2", "atom": "Cl2", "which_is": "Cl in Cl3Hf, bonded to Hf, and to Hf of the surface", "atoms_like_it_with_itself": 1, "bond_lengths_ang": {"Hf": [2.58], "surface Hf": [2.73]}, "height_over_the_clean_face's_outermost_heavy_atom_ang": 0.9, "binding_energy_eV": {"r²SCAN": 203.58, "HSE06": 203.59, "PBEsol": 203.59}, "shifts": [{"from": "free HfCl4's Cl bonded to Hf", "eV": {"r²SCAN": -2.55, "HSE06": -2.55, "PBEsol": -2.55}, "initial-state_part_in_r²SCAN_eV": -1.34, "final-state_part_in_r²SCAN_eV": -1.21}], "in_r²SCAN": {"bader_charge_without_and_with_the_hole_e": [-0.69, 0.04], "species'_gain_of_bader_electrons_with_the_hole": 0.22, "correction_for_the_hole's_images_already_included_eV": 2.62}}, {"line": "Cl 2p3/2", "atom": "Cl3", "which_is": "Cl in Cl3Hf, bonded to Hf, and to Hf of the surface", "atoms_like_it_with_itself": 1, "bond_lengths_ang": {"Hf": [2.5], "surface Hf": [2.69]}, "height_over_the_clean_face's_outermost_heavy_atom_ang": 1.0, "binding_energy_eV": {"r²SCAN": 203.93, "HSE06": 203.96, "PBEsol": 203.93}, "shifts": [{"from": "free HfCl4's Cl bonded to Hf", "eV": {"r²SCAN": -2.2, "HSE06": -2.19, "PBEsol": -2.21}, "initial-state_part_in_r²SCAN_eV": -0.95, "final-state_part_in_r²SCAN_eV": -1.25}], "in_r²SCAN": {"bader_charge_without_and_with_the_hole_e": [-0.67, 0.04], "species'_gain_of_bader_electrons_with_the_hole": 0.24, "correction_for_the_hole's_images_already_included_eV": 2.62}}, {"line": "Cl 2p3/2", "atom": "Cl4", "which_is": "Cl in Cl3Hf, bonded to Hf", "atoms_like_it_with_itself": 1, "bond_lengths_ang": {"Hf": [2.35]}, "height_over_the_clean_face's_outermost_heavy_atom_ang": 2.6, "binding_energy_eV": {"r²SCAN": 203.79, "HSE06": 203.81, "PBEsol": 203.8}, "shifts": [{"from": "free HfCl4's Cl bonded to Hf", "eV": {"r²SCAN": -2.34, "HSE06": -2.34, "PBEsol": -2.34}, "initial-state_part_in_r²SCAN_eV": -1.35, "final-state_part_in_r²SCAN_eV": -0.99}], "in_r²SCAN": {"bader_charge_without_and_with_the_hole_e": [-0.64, 0.1], "species'_gain_of_bader_electrons_with_the_hole": 0.23, "correction_for_the_hole's_images_already_included_eV": 2.85}}, {"line": "O 1s", "atom": "O5", "which_is": "surface O bonded to H and Hf, and to Hf of the species", "atoms_like_it_with_itself": 1, "bond_lengths_ang": {"H": [0.96], "Hf": [2.15], "species Hf": [2.05]}, "height_over_the_clean_face's_outermost_heavy_atom_ang": 0.1, "binding_energy_eV": {"r²SCAN": 537.24, "HSE06": 537.25, "PBEsol": 537.22}, "shifts": [{"from": "the substrate's own line", "eV": {"r²SCAN": 2.04, "HSE06": 2.06, "PBEsol": 1.87}, "initial-state_part_in_r²SCAN_eV": 1.01, "final-state_part_in_r²SCAN_eV": 1.03}], "in_r²SCAN": {"bader_charge_without_and_with_the_hole_e": [-1.32, -0.82], "correction_for_the_hole's_images_already_included_eV": 2.53}}, {"line": "Hf 4f7/2", "atom": "Hf6", "which_is": "surface Hf bonded to 6 O, and to Cl of the species", "atoms_like_it_with_itself": 2, "bond_lengths_ang": {"O": [1.99, 2.07, 2.09, 2.17, 2.23, 2.27], "species Cl": [2.69]}, "height_over_the_clean_face's_outermost_heavy_atom_ang": -1.7, "binding_energy_eV": {"r²SCAN": 21.47, "HSE06": 21.46, "PBEsol": 21.09}, "shifts": [{"from": "the substrate's own line", "eV": {"r²SCAN": 0.14, "HSE06": 0.15, "PBEsol": 0.12}, "initial-state_part_in_r²SCAN_eV": 0.12, "final-state_part_in_r²SCAN_eV": 0.02}], "in_r²SCAN": {"bader_charge_without_and_with_the_hole_e": [2.6, 2.73], "correction_for_the_hole's_images_already_included_eV": 2.37}}, {"line": "O 1s", "atom": "O7", "which_is": "surface O bonded to 3 Hf, and to Hf of the species", "atoms_like_it_with_itself": 1, "bond_lengths_ang": {"Hf": [2.14, 2.23, 2.25], "species Hf": [2.22]}, "height_over_the_clean_face's_outermost_heavy_atom_ang": -1.5, "binding_energy_eV": {"r²SCAN": 535.16, "HSE06": 535.18, "PBEsol": 535.29}, "shifts": [{"from": "the substrate's own line", "eV": {"r²SCAN": -0.05, "HSE06": -0.02, "PBEsol": -0.05}, "initial-state_part_in_r²SCAN_eV": -0.09, "final-state_part_in_r²SCAN_eV": 0.04}], "in_r²SCAN": {"bader_charge_without_and_with_the_hole_e": [-1.33, -0.82], "correction_for_the_hole's_images_already_included_eV": 2.42}}, {"line": "O 1s", "atom": "O8", "which_is": "surface O bonded to 2 Hf, and to Hf of the species", "atoms_like_it_with_itself": 1, "bond_lengths_ang": {"Hf": [2.11, 2.27], "species Hf": [2.0]}, "height_over_the_clean_face's_outermost_heavy_atom_ang": -0.6, "binding_energy_eV": {"r²SCAN": 535.06, "HSE06": 535.06, "PBEsol": 535.19}, "shifts": [{"from": "the substrate's own line", "eV": {"r²SCAN": -0.14, "HSE06": -0.13, "PBEsol": -0.16}, "initial-state_part_in_r²SCAN_eV": -0.18, "final-state_part_in_r²SCAN_eV": 0.04}], "in_r²SCAN": {"bader_charge_without_and_with_the_hole_e": [-1.27, -0.78], "correction_for_the_hole's_images_already_included_eV": 2.47}}], "agreement_of_the_functionals": {"shifts_whose_sign_they_agree_on": 8, "shifts_whose_sign_they_disagree_on": 0, "other_shifts_within_0.1_eV_of_zero_in_one_or_more": 1, "their_mean_span": "0.05 eV, or 4% of the shifts' mean size"}, "clean_face's_top_atoms'_binding_energies_in_r²SCAN_eV": ["O bonded to H and Hf, 0.0 Å deep: 535.96", "Hf bonded to 7 O, 1.9 Å deep: 21.28", "Hf bonded to 7 O, 2.2 Å deep: 21.59", "O bonded to H and 2 Hf, 0.6 Å deep: 536.22", "O bonded to 3 Hf, 1.3 Å deep: 534.75", "O bonded to 3 Hf, 1.2 Å deep: 535.15", "Hf bonded to 6 O, 1.9 Å deep: 21.52", "O bonded to 4 Hf, 2.8 Å deep: 535.51", "O bonded to 3 Hf, 2.0 Å deep: 534.75", "O bonded to 3 Hf, 1.7 Å deep: 535.11", "O bonded to 3 Hf, 3.2 Å deep: 535.19"], "structure": {"about": "In Å, with z along the outward normal. The atoms with lines are numbered, and the rest of the species and the slab's nearest atoms follow.", "cell_ang": [[11.87, 0.0, 0.0], [-4.945, 11.033, 0.0], [0.0, 0.0, 24.0]], "atoms": ["Hf1 0.00 0.00 0.00", "Cl2 -1.09 2.31 0.31", "Cl3 -2.34 -0.83 0.35", "Cl4 1.03 -0.68 2.00", "O5 1.67 1.08 -0.50", "Hf6 -1.80 -0.96 -2.28", "O7 -0.32 0.71 -2.08", "O8 0.09 -1.60 -1.19", "H 2.53 0.96 -0.09", "O -0.66 -1.71 -3.74", "O -2.63 -2.84 -2.03", "O -3.53 -0.89 -3.44", "Hf 1.03 -2.63 -2.76", "Hf 1.65 1.30 -2.64", "O -2.77 0.96 -1.98", "Hf -1.53 2.58 -2.37", "O 3.67 0.90 -2.01", "O 0.51 3.09 -2.48", "H -4.24 -2.95 -0.02", "O -0.19 -4.24 -2.35", "O 2.01 -0.68 -3.24", "O -1.46 2.24 -4.40", "O 2.86 -2.68 -1.76", "H -3.56 4.25 -0.03", "O 1.20 1.27 -4.79", "Hf -4.73 -2.46 -2.55", "O -1.96 4.60 -1.94", "Hf -4.58 1.00 -2.86", "O -1.81 -0.28 -5.74", "O -4.98 -3.02 -0.63"]}, "run_times": ["the ground state of a slab in VASP, in PBEsol and then r²SCAN and then HSE06, with its answer to a field (129 atoms): 4,615 s on 16 vCPUs (Intel Xeon).", "a core hole of a slab in VASP, in PBEsol and then r²SCAN and then HSE06, 8 runs (129 atoms): 1,631 to 3,421 s each on 16 vCPUs (AMD EPYC, Intel Xeon)."]}